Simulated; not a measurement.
{"material": "amorphous Ti₅₈Nb₁₉Al₁₄La₉ oxide", "family": "amorphous high-κ oxides", "design": {"base": "Ti", "second": "Nb", "second_percent": 19, "third": "Al", "third_percent": 14, "fourth": "La", "fourth_percent": 9, "nitrogen": 0}, "nominal_atomic_percent": {"Al": 4.7, "La": 3.02, "Nb": 6.38, "O": 66.44, "Ti": 19.46}, "method": "One cell of this glass, which learned potentials quenched from the melt and DFT then relaxed. One cell's values scatter about the glass's. Springs kept the hot anions from pairing. So fast a quench leaves more disorder than a real glass has, and the composition may really crystallise or unmix. VASP then calculated the cells in r²SCAN+rVV10 at one k-point, without spin. A cell counts as relaxed if no force is over 0.15 eV/Å. A learned potential proposes how the ions follow a strain or a field, and directions in which it slides are pinned. That can leave one cell's modulus a fifth too high. The moduli are Voigt's averages, an upper bound. Neighbours are counted within 1.32 times the cation's usual distance to its three nearest anions, and their means are over the cations. The mean bond length averages each kind of bond's median. The formation energy is from the elements' crystals and molecules, whose runs had their own cutoff and k-meshes, with no correction. The electrons' responses are plain r²SCAN's. The spectrum is of independent electrons on a finer mesh, with the empty bands raised by HSE06's shift. Tauc's line is fitted where α is 30,000 to 200,000 per cm, and no gap is given where it ends well below the cells' lowest transitions. The index is at 633 nm, from ε∞ in a finite field, with that spectrum's dispersion.", "check_against_measurements": {"summary": "Against measurements on dense films and bulk glasses of oxides and oxynitrides, this method's mean error, and its root-mean-square error in a change, were: density 1% low and 5% (45 cases); Young's modulus 18% low and 21% (29 cases); index 1% high and 3% (34 cases); dielectric constant κ 3% low and 37% (76 cases); Tauc gap 13% low and 23% (31 cases, and 1 with no value). Over amorphous materials of all sorts, they were 1% high and 2% for 50 bond lengths, and 1% high and 13% for 53 coordination numbers. No formation energy or thermal conductivity was compared.", "properties": {"density": {"bar": "met", "least_change_taken_as_resolved": "12%"}, "Young's modulus": {"bar": "missed, with an error in a change of 21% (23% among films), against a bar of 11% and 64% for predicting no change", "least_change_taken_as_resolved": "26%"}, "refractive index": {"bar": "missed, with an error in a change of 4.1% among films, against a bar of 3.5% and 19% for predicting no change", "least_change_taken_as_resolved": "7%"}, "dielectric constant κ": {"bar": "missed, with an error in a change of 37% (45% among films), against a bar of 15% and 90% for predicting no change", "least_change_taken_as_resolved": "57%"}, "Tauc gap": {"bar": "missed, with an error in a change of 23%, against a bar of 9% and 39% for predicting no change", "least_change_taken_as_resolved": "26%"}, "mean bond length": {"bar": "missed, with an error in a change of 2.7% among films, against a bar of 2% and 22% for predicting no change", "least_change_taken_as_resolved": "4%"}, "mean coordination number": {"bar": "missed, with an error in a change of 13% (15% among films), against a bar of 10% and 69% for predicting no change", "least_change_taken_as_resolved": "17%"}}}, "atoms_in_the_cell": {"Al": 5, "La": 3, "Nb": 6, "O": 65, "Ti": 19}, "density_g_per_cm3": 4.261, "youngs_modulus_gpa": 118.529, "mean_coordination": 5.667, "mean_bond_length_angstrom": 2.006, "formation_energy_ev_per_atom": -3.252, "static_dielectric_constant": 21.326, "refractive_index": 2.21, "tauc_gap_ev": 4.245, "bulk_modulus_gpa": 98.477, "shear_modulus_gpa": 45.609, "electronic_dielectric_constant": 4.639, "hse06_gap_between_levels_at_gamma_ev": 4.272, "failures": [], "structure_from_the_learned_potential": {"cubic_cell_side_angstrom": 10.628, "positions_angstrom": {"Al": [[9.297, 0.73, 4.707], [8.871, 7.886, 8.741], [4.118, 2.727, 10.217], [9.687, 1.825, 7.676], [10.53, 5.461, 4.338]], "La": [[10.244, 7.285, 1.444], [1.739, 3.575, 2.41], [2.514, 7.371, 4.088]], "Nb": [[0.765, 10.531, 2.217], [7.714, 3.632, 5.379], [8.796, 8.333, 5.113], [5.755, 7.495, 6.815], [6.566, 1.083, 0.941], [3.589, 7.369, 0.505]], "O": [[10.413, 2.958, 1.382], [9.16, 3.361, 6.799], [10.244, 0.72, 6.213], [0.932, 2.24, 7.798], [0.925, 8.314, 7.389], [1.693, 7.87, 0.428], [5.963, 4.613, 1.222], [3.502, 8.911, 9.809], [4.325, 5.559, 3.253], [8.431, 1.2, 0.42], [4.734, 0.269, 1.267], [8.136, 7.406, 10.494], [3.931, 2.95, 1.405], [3.491, 1.181, 9.454], [8.787, 8.757, 7.047], [0.324, 5.187, 10.515], [2.059, 6.733, 8.803], [8.756, 5.266, 1.487], [10.251, 0.669, 8.942], [10.458, 0.909, 3.434], [10.369, 8.493, 9.647], [7.15, 7.078, 5.378], [3.048, 5.526, 0.402], [5.847, 2.108, 10.267], [4.327, 0.488, 6.861], [0.853, 6.305, 5.626], [0.926, 0.348, 0.254], [5.723, 2.775, 6.15], [5.85, 10.039, 8.996], [3.803, 7.938, 2.161], [9.481, 3.204, 9.179], [8.091, 1.993, 4.698], [6.87, 9.708, 1.0], [9.788, 9.655, 1.456], [7.027, 4.629, 7.16], [8.351, 9.882, 4.286], [6.423, 4.567, 4.1], [2.249, 1.589, 5.648], [6.146, 2.074, 2.483], [3.947, 2.881, 3.848], [6.811, 6.915, 2.47], [6.351, 9.49, 6.217], [9.533, 6.265, 8.024], [3.417, 3.618, 6.432], [2.318, 1.074, 2.471], [1.328, 4.67, 7.775], [8.975, 4.683, 4.61], [4.773, 5.908, 6.723], [1.279, 8.906, 2.824], [2.612, 9.474, 5.397], [0.955, 5.78, 2.915], [4.817, 7.906, 4.784], [0.045, 9.025, 5.198], [9.53, 7.089, 3.936], [5.529, 7.197, 0.023], [4.598, 0.441, 4.286], [1.966, 10.296, 8.251], [7.969, 1.087, 7.533], [6.913, 7.603, 8.258], [4.427, 3.962, 8.942], [4.281, 8.581, 7.305], [7.759, 4.842, 9.842], [8.217, 9.576, 9.328], [0.879, 3.858, 4.759], [2.132, 3.088, 10.099]], "Ti": [[9.535, 10.492, 10.42], [4.468, 9.734, 5.562], [6.654, 8.652, 10.262], [1.041, 9.943, 6.327], [4.136, 1.255, 2.575], [7.354, 10.127, 7.677], [7.176, 5.879, 0.746], [5.058, 4.166, 7.296], [9.54, 3.968, 0.291], [8.563, 4.583, 8.223], [5.916, 6.49, 3.873], [1.559, 8.547, 9.241], [0.736, 6.409, 7.4], [4.088, 2.006, 5.511], [1.906, 4.891, 9.654], [4.04, 10.253, 8.566], [1.61, 3.194, 6.291], [5.192, 3.97, 2.71], [1.507, 1.321, 9.293]]}}, "structure_relaxed_by_dft": {"cubic_cell_side_angstrom": 10.602, "positions_angstrom": {"Al": [[9.283, 0.728, 4.693], [8.826, 7.861, 8.728], [4.132, 2.741, 10.184], [9.649, 1.842, 7.677], [10.5, 5.436, 4.333]], "La": [[10.204, 7.238, 1.448], [1.744, 3.554, 2.381], [2.525, 7.303, 4.104]], "Nb": [[0.79, 10.459, 2.223], [7.693, 3.619, 5.354], [8.821, 8.32, 5.112], [5.764, 7.464, 6.806], [6.564, 1.108, 0.921], [3.561, 7.352, 0.498]], "O": [[10.411, 2.894, 1.345], [9.14, 3.376, 6.774], [10.202, 0.751, 6.214], [0.916, 2.269, 7.813], [0.983, 8.314, 7.375], [1.678, 7.887, 0.44], [5.877, 4.624, 1.202], [3.475, 8.904, 9.764], [4.305, 5.551, 3.288], [8.429, 1.179, 0.421], [4.745, 0.29, 1.216], [8.117, 7.391, 10.492], [3.923, 2.935, 1.393], [3.505, 1.207, 9.408], [8.783, 8.734, 7.049], [0.299, 5.149, 10.497], [2.022, 6.726, 8.83], [8.696, 5.194, 1.472], [10.236, 0.686, 8.938], [10.461, 0.88, 3.432], [10.322, 8.484, 9.619], [7.15, 7.059, 5.37], [3.018, 5.504, 0.42], [5.864, 2.15, 10.216], [4.351, 0.499, 6.834], [0.795, 6.31, 5.631], [0.967, 0.255, 0.231], [5.697, 2.778, 6.125], [5.841, 10.018, 8.996], [3.798, 7.907, 2.153], [9.387, 3.181, 9.15], [8.067, 1.981, 4.671], [6.865, 9.692, 1.031], [9.777, 9.611, 1.465], [6.997, 4.643, 7.112], [8.338, 9.858, 4.286], [6.403, 4.554, 4.089], [2.217, 1.535, 5.655], [6.157, 2.09, 2.463], [3.936, 2.855, 3.825], [6.797, 6.902, 2.448], [6.356, 9.443, 6.214], [9.502, 6.256, 8.034], [3.388, 3.593, 6.391], [2.332, 1.037, 2.44], [1.345, 4.679, 7.756], [8.947, 4.654, 4.553], [4.733, 5.894, 6.64], [1.281, 8.837, 2.856], [2.64, 9.444, 5.387], [0.958, 5.746, 2.912], [4.835, 7.91, 4.759], [0.06, 9.04, 5.203], [9.512, 7.066, 3.916], [5.499, 7.185, 0.011], [4.599, 0.443, 4.269], [1.973, 10.309, 8.208], [7.93, 1.119, 7.539], [6.91, 7.573, 8.258], [4.382, 3.992, 8.906], [4.292, 8.56, 7.282], [7.683, 4.867, 9.784], [8.186, 9.556, 9.312], [0.881, 3.851, 4.75], [2.119, 3.067, 10.105]], "Ti": [[9.527, 10.436, 10.395], [4.496, 9.685, 5.518], [6.638, 8.645, 10.274], [1.087, 9.974, 6.309], [4.141, 1.247, 2.553], [7.346, 10.118, 7.665], [7.116, 5.84, 0.713], [5.02, 4.171, 7.25], [9.498, 3.919, 0.303], [8.517, 4.58, 8.195], [5.934, 6.484, 3.866], [1.543, 8.581, 9.232], [0.728, 6.41, 7.411], [4.077, 1.967, 5.51], [1.891, 4.873, 9.641], [4.044, 10.246, 8.534], [1.585, 3.161, 6.281], [5.152, 3.974, 2.722], [1.509, 1.327, 9.295]]}}, "run_times": ["melt and quench on the learned potential PET-MAD-S 1.6 (with VASP's single points, to correct its pressure), 6 runs (98 to 102 atoms): 5,882 to 6,219 s each on 4 vCPUs (AMD EPYC).", "r²SCAN+rVV10 relaxation in VASP, 6 runs (98 to 102 atoms): 593 to 1,636 s each on 16 vCPUs (AMD EPYC, Intel Xeon).", "r²SCAN response to a field in VASP, 4 runs (98 to 102 atoms): 2,596 to 3,849 s each on 16 vCPUs (AMD EPYC).", "r²SCAN+rVV10 force constants in VASP, 4 runs (98 to 102 atoms): 612 to 1,543 s each on 16 vCPUs (AMD EPYC, Intel Xeon).", "r²SCAN+rVV10 elastic constants in VASP, 6 runs (98 to 102 atoms): 1,511 to 2,052 s each on 16 vCPUs (AMD EPYC).", "HSE06 levels in VASP, 4 runs (98 to 102 atoms): 196 to 506 s each on 16 vCPUs (AMD EPYC, Intel Xeon).", "r²SCAN optical spectrum in VASP, 4 runs (98 to 102 atoms): 778 to 1,117 s each on 16 vCPUs (AMD EPYC)."]}